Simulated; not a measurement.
{"material": "amorphous SiO₂/largely crystalline HfO₂ with an oxide layer of 75% La and 25% Dy", "family": "dipole layers between amorphous silica and largely crystalline hafnia", "design": {"dopant": "La", "codopant": "Dy", "share": 25}, "added_cations_1e14_per_cm2": {"Dy": 1.81, "La": 5.44}, "method": "Learned potentials made this structure. NEP89 quenched the two films, and PET-MAD relaxed them, and then, with every mass set to 25 u, melted the middle of the stack at 5000 K, held it at 3200 K for 4.5 ps, cooled it to 1400 K in 9 ps and then to 100 K, and relaxed it. r²SCAN in our DFT code at 500 eV (PAW, Γ point, dipole correction) then relaxed it for up to 12 steps, towards 0.12 eV/Å. Atoms tagged 0 stayed where the potentials put them, and those tagged 2 moved as one body. The undoped stacks' and crystalline oxides' values were calculated beforehand in our DFT code, with the same PAW files. A threshold shift is the vacuum step of a blank, which is the same stack with a layer of HfO₂, less this stack's. The learned potential is poor for open 4f shells, so it melted Y in place of Dy, and only the DFT relaxation tells the two apart. There Dy is trivalent, with its 4f electrons held in the core, so their levels are left out of the gap.", "check_against_measurements": "This method missed its check: for six elements, differences between mean shifts were 0.32 V off, where 0.25 was allowed and predicting no change gives 0.44. That supports a large change's direction, and not its size. The other quantities are unchecked. Measured with Dy alone, in other stacks: about −0.25 V from a 1 nm cap, of which an unknown share reached the interface (Van Elshocht et al., Journal of Vacuum Science and Technology B 27, 209, 2009).", "limits": "There is no silicon channel, gate metal or fixed charge, and the layer was put at the interface by hand. The potentials have no explicit long-range electrostatics. PET-MAD's energies favour large dipoles more than r²SCAN's do, so it probably exaggerates differences between layers. The slab's free faces can set its gap. The melt's height is fixed by an assumed volume for each oxide, which the added thickness mostly repeats.", "note": "This is one small glass. Its step scatters from glass to glass by 0.6 to 1.2 V, depending on the layer, so only the mean of many is a prediction. A state's shares are as our DFT code divides it among the atoms, and another division would give other shares.", "caution": "Some of these results are doubtful; see the notes after them.", "zero_of_the_shifts": "The blank only adds HfO₂ to HfO₂, which should shift nothing, yet its vacuum step lies 0.26 ± 0.05 V from that of the stack with no layer, for an unknown cause. So the zero of these shifts is unsure by about that much, and those from the blank were mostly more negative than the measured ones.", "threshold_shift_of_all_cells_V": {"mean": -0.62, "standard_error": 0.06, "cells": 127, "mean_from_the_stack_with_no_layer": -0.359}, "r2SCAN": {"vacuum_step_hafnia_less_silica_eV": -0.094, "slab_gap_eV": 3.961, "highest_filled_state_shares": {"Si": 0.0, "O": 0.94, "Hf": 0.03, "La": 0.02, "Dy": 0.01}, "lowest_empty_state_shares": {"Si": 0.02, "O": 0.23, "Hf": 0.02, "La": 0.73, "Dy": 0.0}, "threshold_shift_V": -1.446, "largest_force_left_eV_per_angstrom": 0.044, "dopants": {"Dy": {"effective_coordination_number": 5.35, "oxygen_bond_angstrom": 2.244, "share_of_its_oxygens_on_Si": 0.58, "share_of_its_oxygens_on_Hf": 0.58}, "La": {"effective_coordination_number": 4.74, "oxygen_bond_angstrom": 2.392, "share_of_its_oxygens_on_Si": 0.52, "share_of_its_oxygens_on_Hf": 0.6}}, "Si_O_Si_bridges": 40, "oxygens_on_one_Si": 16, "O_O_bonds": 0}, "structure_from_the_learned_potentials": {"cell_angstrom": [10.5, 10.5, 30.0], "elements": "Si O Si O O O O Si Si Si O Si Si O O O O O Si O O O Si Si O O Si O O Si Si O Si O O O O O Si O O Si O O O O O Si Si O O O O Si Si O O O O O O Si Si O O O O Si O Si O O O Hf Hf O Hf Hf O Hf Hf O O O O O O O O O Hf Hf Hf O O O O O O O Hf Hf Hf Hf O O O O Hf O O O Hf O O Hf O O O O O Hf O O O O O Hf O O O O Hf O Hf Hf Hf Hf O O O O O Hf O La La O Dy Dy O O O O La O O La O O O La O La", "tags": "11111001000011011001110101010110000100111000010100101100000111001011101122211121121121111122211112121112121211111212221211212212111211111211122111111111111111111111", "positions_angstrom": [[7.181, 7.217, 9.914], [0.226, 0.307, 12.502], [1.601, 3.216, 10.821], [5.302, 2.347, 10.166], [7.26, 0.396, 10.004], [4.228, 0.771, 6.147], [3.615, 0.023, 8.501], [10.032, 6.777, 10.183], [8.544, 1.323, 6.263], [1.654, 8.799, 6.767], [7.317, 7.693, 6.244], [6.32, 3.353, 6.299], [7.88, 4.75, 11.144], [7.5, 3.731, 9.936], [10.498, 6.438, 8.688], [9.44, 5.378, 10.912], [0.258, 2.284, 10.834], [3.289, 8.769, 6.598], [4.272, 9.977, 7.116], [6.262, 8.519, 10.322], [1.387, 4.207, 12.058], [2.368, 4.115, 15.053], [1.027, 1.058, 5.978], [6.047, 3.398, 9.246], [3.034, 5.487, 8.164], [7.256, 10.274, 15.417], [7.544, 6.204, 6.887], [8.711, 7.707, 10.175], [8.376, 9.32, 8.127], [4.549, 1.884, 11.5], [0.696, 10.437, 14.023], [3.107, 3.1, 7.273], [0.102, 6.146, 7.108], [7.594, 2.522, 5.714], [7.888, 10.376, 5.847], [4.991, 0.228, 11.476], [9.104, 5.886, 6.58], [1.35, 9.315, 8.309], [2.192, 5.063, 16.35], [9.788, 10.491, 10.008], [0.751, 7.402, 10.986], [2.081, 4.222, 7.808], [1.308, 1.248, 7.584], [0.946, 4.78, 6.801], [2.177, 1.953, 5.2], [0.621, 7.776, 15.871], [8.712, 1.345, 7.907], [6.47, 9.976, 11.108], [7.343, 9.203, 6.847], [6.665, 4.953, 6.306], [4.9, 2.716, 12.825], [1.139, 9.95, 5.72], [2.97, 2.353, 11.178], [4.015, 5.857, 9.393], [8.544, 0.18, 9.031], [5.803, 9.532, 7.239], [6.145, 2.661, 7.777], [0.892, 7.412, 6.459], [7.179, 6.339, 8.465], [8.009, 4.18, 12.633], [1.571, 3.736, 9.283], [0.322, 0.704, 10.983], [2.012, 0.276, 8.695], [4.918, 3.121, 5.462], [3.45, 5.808, 10.94], [10.025, 1.533, 5.618], [1.774, 0.249, 10.303], [0.709, 7.658, 14.251], [5.206, 4.771, 9.211], [3.613, 2.255, 5.973], [6.888, 6.053, 11.026], [8.562, 8.276, 16.266], [2.091, 9.56, 22.951], [9.097, 7.889, 24.081], [0.358, 5.452, 22.473], [7.341, 6.174, 20.451], [9.081, 2.476, 21.834], [5.55, 6.833, 15.99], [9.106, 4.463, 22.979], [3.878, 0.287, 19.698], [7.236, 5.192, 18.6], [7.347, 6.644, 24.209], [5.603, 1.49, 19.972], [7.388, 8.815, 20.652], [5.595, 1.497, 23.656], [2.49, 4.026, 17.634], [1.478, 8.992, 13.71], [9.809, 10.172, 14.825], [3.94, 8.918, 20.67], [3.775, 0.392, 17.622], [3.838, 0.162, 23.488], [7.339, 0.161, 23.5], [5.594, 7.898, 24.075], [3.843, 3.588, 21.277], [3.773, 1.056, 21.683], [8.722, 3.972, 18.221], [2.056, 1.645, 19.822], [3.849, 9.084, 24.791], [5.286, 1.78, 15.881], [9.097, 1.493, 23.672], [9.353, 6.433, 16.398], [9.023, 10.158, 16.886], [5.737, 0.066, 16.8], [3.858, 5.456, 22.472], [9.108, 4.915, 15.028], [2.096, 1.497, 23.654], [7.362, 3.542, 21.361], [2.086, 6.99, 22.275], [7.368, 0.247, 19.748], [2.249, 6.999, 18.665], [9.148, 1.48, 19.95], [0.31, 6.181, 20.542], [2.107, 2.489, 21.804], [5.608, 4.47, 22.968], [0.334, 3.557, 21.281], [0.336, 0.159, 23.498], [5.588, 6.989, 22.269], [3.847, 6.642, 24.212], [7.233, 5.794, 16.602], [0.343, 9.079, 24.8], [4.812, 8.745, 16.253], [5.625, 7.834, 20.246], [7.337, 9.082, 24.8], [0.253, 0.449, 17.557], [2.106, 4.467, 22.97], [0.348, 6.638, 24.218], [7.378, 1.029, 21.702], [7.362, 5.454, 22.471], [2.115, 9.615, 19.181], [5.287, 5.175, 14.749], [5.578, 6.856, 18.414], [5.596, 9.562, 22.939], [7.96, 8.881, 14.182], [5.674, 9.669, 18.927], [0.36, 0.253, 19.609], [9.138, 7.698, 20.216], [5.595, 2.543, 21.797], [2.093, 7.892, 24.08], [0.27, 8.852, 20.634], [3.903, 6.309, 20.614], [0.402, 1.021, 21.691], [9.1, 6.986, 22.273], [9.091, 9.556, 22.954], [2.107, 7.872, 20.405], [0.656, 5.418, 16.733], [3.038, 2.06, 16.193], [3.545, 4.741, 13.098], [7.317, 9.699, 12.444], [10.154, 5.142, 13.148], [3.946, 5.288, 18.748], [6.553, 7.574, 14.46], [7.484, 0.716, 17.729], [9.154, 6.6, 18.45], [3.396, 6.213, 16.434], [6.974, 3.781, 14.954], [9.054, 9.484, 18.887], [5.665, 4.102, 18.426], [0.226, 4.403, 18.934], [4.158, 7.458, 9.238], [1.748, 0.88, 14.725], [1.508, 6.364, 13.73], [2.524, 8.665, 17.054], [9.635, 7.443, 13.765], [2.825, 8.194, 10.828]]}, "structure_after_r2SCAN": {"cell_angstrom": [10.5, 10.5, 30.0], "elements": "Si O Si O O O O Si Si Si O Si Si O O O O O Si O O O Si Si O O Si O O Si Si O Si O O O O O Si O O Si O O O O O Si Si O O O O Si Si O O O O O O Si Si O O O O Si O Si O O O Hf Hf O Hf Hf O Hf Hf O O O O O O O O O Hf Hf Hf O O O O O O O Hf Hf Hf Hf O O O O Hf O O O Hf O O Hf O O O O O Hf O O O O O Hf O O O O Hf O Hf Hf Hf Hf O O O O O Hf O La La O Dy Dy O O O O La O O La O O O La O La", "tags": "11111001000011011001110101010110000100111000010100101100000111001011101122211121121121111122211112121112121211111212221211212212111211111211122111111111111111111111", "positions_angstrom": [[7.218, 7.176, 9.924], [0.257, 0.205, 12.468], [1.689, 3.141, 10.796], [5.389, 2.33, 10.184], [7.275, 0.36, 10.014], [4.228, 0.771, 6.147], [3.615, 0.023, 8.501], [10.066, 6.77, 10.186], [8.544, 1.323, 6.263], [1.654, 8.799, 6.767], [7.317, 7.693, 6.244], [6.32, 3.353, 6.299], [7.963, 4.696, 11.089], [7.554, 3.729, 9.849], [10.498, 6.438, 8.688], [9.505, 5.341, 10.859], [0.314, 2.255, 10.866], [3.289, 8.769, 6.598], [4.272, 9.977, 7.116], [6.284, 8.46, 10.311], [1.536, 4.142, 12.015], [2.565, 3.868, 14.93], [1.027, 1.058, 5.978], [6.072, 3.397, 9.238], [3.034, 5.487, 8.164], [7.476, 9.985, 15.324], [7.544, 6.204, 6.887], [8.738, 7.689, 10.188], [8.376, 9.32, 8.127], [4.62, 1.794, 11.48], [0.857, 10.285, 13.926], [3.107, 3.1, 7.273], [0.102, 6.146, 7.108], [7.594, 2.522, 5.714], [7.888, 10.376, 5.847], [5.038, 0.146, 11.445], [9.104, 5.886, 6.58], [1.35, 9.315, 8.309], [2.418, 4.802, 16.238], [9.808, 10.498, 9.979], [0.789, 7.37, 10.988], [2.081, 4.222, 7.808], [1.308, 1.248, 7.584], [0.946, 4.78, 6.801], [2.177, 1.953, 5.2], [0.85, 7.608, 15.75], [8.712, 1.345, 7.907], [6.519, 9.9, 11.105], [7.343, 9.203, 6.847], [6.665, 4.953, 6.306], [4.981, 2.577, 12.826], [1.139, 9.95, 5.72], [3.053, 2.27, 11.128], [4.035, 5.862, 9.376], [8.544, 0.18, 9.031], [5.803, 9.532, 7.239], [6.145, 2.661, 7.777], [0.892, 7.412, 6.459], [7.179, 6.339, 8.465], [8.123, 4.046, 12.533], [1.602, 3.684, 9.271], [0.346, 0.67, 10.973], [2.012, 0.276, 8.695], [4.918, 3.121, 5.462], [3.523, 5.805, 10.931], [10.025, 1.533, 5.618], [1.794, 0.232, 10.298], [0.916, 7.505, 14.136], [5.213, 4.756, 9.193], [3.613, 2.255, 5.973], [6.959, 5.995, 11.032], [8.779, 7.976, 16.124], [2.383, 9.137, 22.809], [9.389, 7.466, 23.939], [0.65, 5.029, 22.33], [7.606, 5.76, 20.309], [9.376, 2.068, 21.708], [5.819, 6.551, 15.897], [9.399, 4.04, 22.836], [4.168, -0.083, 19.574], [7.5, 4.815, 18.447], [7.64, 6.221, 24.067], [5.896, 1.113, 19.84], [7.667, 8.414, 20.525], [5.887, 1.073, 23.513], [2.71, 3.727, 17.489], [1.635, 8.853, 13.539], [10.013, 9.961, 14.76], [4.242, 8.532, 20.554], [4.033, 0.102, 17.486], [4.13, -0.262, 23.346], [7.631, -0.263, 23.357], [5.887, 7.474, 23.932], [4.138, 3.185, 21.137], [4.067, 0.655, 21.548], [8.991, 3.622, 18.036], [2.341, 1.268, 19.694], [4.142, 8.66, 24.649], [5.587, 1.511, 15.77], [9.39, 1.07, 23.529], [9.58, 6.144, 16.292], [9.29, 9.83, 16.797], [5.998, -0.22, 16.708], [4.15, 5.032, 22.329], [9.353, 4.649, 14.903], [2.389, 1.074, 23.511], [7.654, 3.132, 21.228], [2.378, 6.567, 22.132], [7.651, -0.14, 19.629], [2.538, 6.638, 18.55], [9.439, 1.094, 19.822], [0.588, 5.782, 20.402], [2.398, 2.084, 21.675], [5.9, 4.046, 22.826], [0.625, 3.157, 21.134], [0.629, -0.264, 23.356], [5.88, 6.566, 22.126], [4.139, 6.219, 24.07], [7.497, 5.494, 16.472], [0.635, 8.656, 24.657], [5.07, 8.456, 16.134], [5.906, 7.44, 20.128], [7.629, 8.658, 24.658], [0.553, 0.071, 17.447], [2.399, 4.044, 22.828], [0.64, 6.215, 24.076], [7.666, 0.626, 21.57], [7.655, 5.03, 22.329], [2.417, 9.244, 19.089], [5.5, 4.925, 14.668], [5.833, 6.5, 18.268], [5.888, 9.138, 22.797], [8.14, 8.641, 14.068], [5.945, 9.304, 18.796], [0.652, -0.127, 19.494], [9.421, 7.313, 20.098], [5.889, 2.135, 21.677], [2.386, 7.469, 23.938], [0.553, 8.458, 20.505], [4.202, 5.912, 20.477], [0.695, 0.619, 21.558], [9.392, 6.562, 22.131], [9.383, 9.133, 22.812], [2.404, 7.492, 20.29], [0.903, 5.2, 16.608], [3.332, 1.794, 16.036], [3.704, 4.648, 13.053], [7.386, 9.588, 12.413], [10.303, 5.026, 13.037], [4.223, 4.934, 18.598], [6.786, 7.297, 14.326], [7.758, 0.388, 17.635], [9.399, 6.251, 18.324], [3.638, 5.927, 16.306], [7.162, 3.478, 14.811], [9.332, 9.106, 18.766], [5.932, 3.739, 18.212], [0.488, 4.043, 18.788], [4.16, 7.462, 9.221], [1.943, 0.734, 14.558], [1.747, 6.236, 13.621], [2.796, 8.346, 16.958], [9.851, 7.256, 13.639], [2.881, 8.164, 10.901]]}, "notes_on_the_results": {"known_limit": "Where our DFT code holds a lanthanide's 4f shell in the core, it uses pslibrary's PAW files with an added f projector. That projector was set by agreement with VASP, so a repeat in VASP isn't wholly independent. "}, "run_times": ["melt and quench of 2 cells with the learned potential PET-MAD, 64 runs (164 atoms): 2,838 to 6,521 s each on 4 vCPUs (AMD EPYC, Intel Xeon).", "r²SCAN relaxation in our DFT code, 127 runs (164 atoms): 148 to 838 s each on 16 vCPUs (AMD EPYC, Intel Xeon).", "HSE06 single point in our DFT code, 4 runs (164 atoms): 502 to 893 s each on 16 vCPUs (AMD EPYC, Intel Xeon)."]}